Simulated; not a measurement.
{"formula": "VMn2Fe5", "space_group": "I4/mmm", "property": "optical response and colour of a metal", "method": {"name": "r²SCAN", "program": "dft", "known_error": "In our tests on 21 metals, its reflectance near 633 nm missed the measured one by 4 percentage points in the median, but by 19 to 28 in copper, TiN and AuAl₂, and in an earlier test by 38 in VN."}, "notes": ["The spectrum is that of independent particles, without local fields or spin–orbit coupling. The free electrons' damping isn't calculated, but taken as 0.1 eV. The transitions between bands are smeared by 0.1 eV, and their lifetimes, which would smooth peaks and dips, are left out.", "A reflectance is a flat surface's at normal incidence, and the colour is that of its mirror reflection in daylight. They and ε are means over polarisations. The film is free-standing and has that mean ε, and the sunlight is AM1.5G. The sphere is far smaller than the wavelength, and a value for a range is a mean over photon energy.", "These are the figures of the magnetic order that is given, and can change much with that order. The plasma energy and colour can be far off if the moments are false.", "The lowest plasmon is taken as the first energy at which ε₁ rises through zero with an ε₂ under 2, or under 5 if that zero is sharp. The strongest peak of energy loss can lie far higher. Over 8 eV ε₁ often grazes zero, so the plasmon can be many eV wide, and another zero could have counted. Its energy hasn't been tested against measurement.", "The remaining notes are on the crystal's structure and ground state.", "r²SCAN puts the magnetic metals Cr, Fe and Co too low in energy beside many of their compounds, so one that has been made can seem unstable, most of all where that element is among its competing phases.", "r²SCAN can give a metal moments that are too large, or that the real one lacks, and can choose the wrong order."], "structure": {"cell": {"a": 4.062, "c": 11.98}, "sites": [["V", "2a", 0, 0, 0], ["Mn", "4e", 0, 0, 0.2516], ["Fe", "2b", 0, 0, 0.5], ["Fe", "8g", 0, 0.5, 0.1185]], "relaxed_in": "r²SCAN", "starting_structure": "a calculated one from the Alexandria database"}, "values": {"unscreened_plasma_energy_of_free_electrons_eV": 3.84, "least_unscreened_plasma_energy_over_polarisations_eV": 3.18, "polarisation_of_plasmon_and_onset": "across c", "lowest_plasmon_eV": 9.23, "interband_onset_eV": null, "reflectance_percent": {"450 nm": 54, "550 nm": 54, "633 nm": 57, "650 nm": 57}, "permittivity_at_633_nm": {"ε1": -0.22, "ε2": 24}, "interband_ε2": {"0.5 eV": 53, "0.75 eV": 52, "1 eV": 49, "1.25 eV": 40, "1.5 eV": 29, "2 eV": 23, "3 eV": 19, "5 eV": 8.3}, "plasmonic_quality_−ε1/ε2_at_633_nm": 0.01, "colour_CIELAB": {"L*": 79, "a*": 1, "b*": 1, "C*": 1}, "sunlight_absorbed_by_an_opaque_piece_percent": 39, "daylight_through_a_10_nm_film_percent": 20, "width_of_hyperbolic_range_eV": 0.0, "absorption_of_a_small_sphere_in_water_um2_per_um3": {"400 to 700 nm": 12, "700 to 1350 nm": 4.3}, "mean_interband_ε2_from_800_to_2500_nm": 45}, "ground_state": {"method": "r²SCAN", "program": "dft", "energy_above_hull_meV_per_atom": 125, "magnetic_order": "ferrimagnetic"}, "notes_on_the_results": {"notes": ["The free electrons' plasma energy is 3.84 eV (4.1 across c and 3.2 along c). The plasmon is given for light polarised across c, where the crystal conducts best. That polarisation's ε₁ first rises through zero at 2.12 eV, but with an ε₂ of 21 that is too damped to count as a plasmon. The lowest zero that is sharp, or has little loss, is the plasmon at 9.23 eV.", "For light polarised across c, the ε₂ of the transitions between bands is already over 1 at 0.3 eV, the lowest energy that is looked at, so no onset is given. A clear window, in which it stays under 1 just above the plasmon, is looked for only where the plasmon lies under 5 eV.", "At 633 nm, by axis, ε is −1.2 + 22i across c and 1.8 + 27i along c.", "The absorption of a small sphere of it in water has no strong, clear peak between 0.5 and 5 eV, but rises to 62 μm² per μm³ by 5 eV. The sphere's plasmon needs ε₁ near −3.5 and a small ε₂.", "From 0.49 eV to 1.23 eV, ε₁ is negative for one polarisation and positive for another, and that is the widest of several such stretches. But to count as hyperbolic it has to be larger in size than ε₂ in both, and no such range is 0.05 eV wide. Within that stretch it comes nearest at 0.55 eV, where ε is −21 + 69i across c and 13 + 42i along c."]}, "run_times": {"this_property": ["r²SCAN single point with independent-particle optics (8 atoms, 864 k-points, 144 bands, k·p interpolation between the k-points, spin-polarised): 4.1 min on 4 vCPUs (AMD EPYC)."]}}